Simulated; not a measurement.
{"formula": "Hf2Pd2Ga3", "space_group": "C2/m", "property": "relaxed structure and formation energy", "method": {"name": "r²SCAN", "program": "dft", "known_error": "On alloys and other crystals with few anions or none in our tests, it missed measured formation enthalpies by 0.05 eV per atom and volumes by 1.5% on average. Its competing phases and elements may have used any of our builds. Put on one zero, their energies agreed within 0.13 meV per atom in nine of ten, but about one magnetic run in fifty ended in another state."}, "notes": ["A learned potential took the relaxation's first steps, and DFT finished it. No distortion of lower symmetry was looked for, except any that an order of spins or orbitals brings, so the crystal may be unstable against one.", "The values with spin–orbit coupling rest on a further run, with no atom moved. All the others leave it out.", "The hull is built from a list of measured and predicted phases of these elements, in the same method. Most of those were relaxed by a learned potential and then loosely by DFT, which in a few left the potential's cell as it was.", "In our tests the cohesive energies of 22 transition metals missed by 0.4 eV per atom on average, and a compound carries its elements' errors in proportion.", "The states at the Fermi level are averaged over about 0.1 eV.", "A label such as Ga1 counts that element's sites, in the structure's order.", "The formation energy is relative to hcp Hf, fcc Pd (ferromagnetic in r²SCAN, unlike the real metal; the moments lower that metal by about 10 meV per Pd atom) and α-Ga.", "Our list of phases has no other structure of this formula, so none was compared."], "values": {"formation_energy_eV_per_atom": -0.609, "energy_above_hull_meV_per_atom": 77, "cohesive_energy_eV_per_atom": 4.82, "band_gap_eV": 0.0, "states_at_fermi_level_per_eV_per_atom": 0.33, "unenhanced_sommerfeld_coefficient_mJ_per_K2_per_mol_of_atoms": 0.77, "density_g_per_cm3": 11.09, "volume_Å3_per_atom": 16.66, "magnetic_order": "none", "formation_energy_with_spin_orbit_eV_per_atom": -0.607, "band_gap_with_spin_orbit_eV": 0.0, "states_at_fermi_level_with_spin_orbit_per_eV_per_atom": 0.33, "dimensions_of_bonding": 3, "is_polar": false, "nearest_neighbours_Å": {"Pd–Ga": 2.52, "Ga–Ga": 2.53, "Hf–Ga": 2.77}, "neighbours": {"Hf": "7 Ga at 2.77 to 3.23 Å, 5 Pd (2 at 2.96, 2 at 2.98 and 1 at 3.21 Å) and 3 Hf (1 at 3.49 and 2 at 3.56 Å)", "Pd": "4 Ga (1 at 2.52, 2 at 2.58 and 1 at 2.61 Å), 3 Pd (1 at 2.77 and 2 at 3.11 Å) and 5 Hf (2 at 2.96, 2 at 2.98 and 1 at 3.21 Å) [distorted cuboctahedron]", "Ga1": "4 Ga at 2.53 Å, 2 Pd at 2.61 Å and 6 Hf (4 at 3.11 and 2 at 3.23 Å)", "Ga2": "3 Pd (1 at 2.52 and 2 at 2.58 Å), 2 Ga at 2.53 Å and 4 Hf (2 at 2.77, 1 at 2.87 and 1 at 2.92 Å)"}, "lowest_mixture_of_other_formulas": [{"formula": "HfPdGa", "space_group": "P-62c", "share_of_atoms": 0.571, "formation_energy_eV_per_atom": -0.749, "structure_is_from": "the Materials Project"}, {"formula": "Hf2Ga3", "space_group": "Fdd2", "share_of_atoms": 0.238, "formation_energy_eV_per_atom": -0.561, "structure_is_from": "the Materials Project"}, {"formula": "PdGa", "space_group": "P2_13", "share_of_atoms": 0.191, "formation_energy_eV_per_atom": -0.656, "structure_is_from": "the Materials Project"}], "energy_above_that_mixture_meV_per_atom": 77}, "structure": {"cell": {"a": 9.738, "b": 3.926, "c": 6.694, "beta": 114.3}, "sites": [["Hf", "4i", 0.364, 0, 0.2306], ["Pd", "4i", 0.1142, 0, 0.4272], ["Ga", "2a", 0, 0, 0], ["Ga", "4i", 0.3418, 0, 0.7895]], "relaxed_in": "r²SCAN", "before_relaxation": {"source": "a calculated one from the Alexandria database", "space_group": "C2/m", "cell": {"a": 9.798, "b": 3.957, "c": 6.735, "beta": 114.02}, "sites": [["Hf", "4i", 0.3656, 0, 0.2322], ["Pd", "4i", 0.114, 0, 0.4273], ["Ga", "2a", 0, 0, 0], ["Ga", "4i", 0.3404, 0, 0.7909]]}}, "notes_on_the_results": {"notes": ["No lower state came from starting with parallel spins."]}, "run_times": {"relaxation_and_ground_state": ["The learned potential PET-MAD, first guess at the structure, which DFT may not use (7 atoms): 11 s on 4 vCPUs (AMD EPYC).", "r²SCAN single point, 4 runs (7 atoms): from 23 s (100 k-points, spin-polarised) to 38 s (288 k-points, spin-polarised, light settings) on 4 vCPUs (Intel Xeon), summing to 1.8 min.", "r²SCAN single point (7 atoms, 864 k-points): 13 s on 16 vCPUs (AMD EPYC).", "r²SCAN relaxation (7 atoms, 384 k-points, 6 steps): 11 s on 16 vCPUs (AMD EPYC).", "r²SCAN single point with band energies (7 atoms, 400 k-points, bands at 488 k-points): 10 s on 16 vCPUs (AMD EPYC).", "r²SCAN single point with density of states (7 atoms, 240 k-points, 1,920-point k-mesh for the density of states): 13 s on 16 vCPUs (Intel Xeon).", "r²SCAN+SOC single point with density of states (7 atoms, 240 k-points, 1,920-point k-mesh for the density of states): 42 s on 16 vCPUs (AMD EPYC).", "Together these used 32 vCPU-minutes."]}}